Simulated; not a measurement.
{"formula": "InCrF6", "space_group": "R-3", "property": "infrared spectrum", "method": {"name": "r²SCAN+U (U = 1 eV on Cr), from the harmonic vibrations at Γ and the Born charges, with those charges from Berry phases, and with the electronic permittivity in HSE06", "program": "dft", "known_error": "In our tests of r²SCAN on 200 measured infrared and Raman lines of 41 crystals, half of the frequencies were within 1.6% and nine in ten within 7%, soft ones worst, but no intensity was compared with a measurement; none of those tests was on a magnet."}, "notes": ["In our tests HSE06's electronic permittivity was 5% below the measured one in MnO, and 7 to 25% below PBEsol+U's in four oxides.", "By symmetry, the optical modes are 3Ag + 3Eg, seen in Raman spectra alone; and 4Au + 4Eu, seen in infrared spectra alone.", "Only a few kinds of bond are examined in naming a mode's motion, so it may also stretch others.", "The lines are at their harmonic, transverse frequencies. Stability away from Γ wasn't calculated. Intensities are areas, averaged over directions and for a mole of the formula as it's written. A relative one has the largest as 100, and is null where symmetry forbids the line. Brackets give the direction of the field that is absorbed. Only the main shares of the kinetic energy are given.", "The remaining notes are on the crystal's structure and ground state.", "In our tests on five chlorides and bromides, the gap in r²SCAN with a U was up to 1.5 eV too narrow. We have tested no fluoride, whose gap may be several eV too narrow.", "r²SCAN+U can choose the wrong magnetic order, or give one to a crystal that really has none."], "caution": "The crystal's structure or ground state is in some doubt; see the notes after the results.", "values": {"infrared_active_lines": 8, "strongest_line_cm-1": 536, "its_intensity_km_per_mol": 1203, "total_intensity_km_per_mol": 2490, "highest_polar_longitudinal_frequency_cm-1": 669, "lines": [{"frequency_cm-1": 136, "symmetry": "Eg", "relative_intensity": null, "raman_active": true, "kinetic_energy": "F 100%"}, {"frequency_cm-1": 163, "symmetry": "Eu (⊥ c)", "relative_intensity": 9, "raman_active": false, "kinetic_energy": "F 80%, In 19%"}, {"frequency_cm-1": 170, "symmetry": "Au (∥ c)", "relative_intensity": 9, "raman_active": false, "kinetic_energy": "F 63%, In 35%"}, {"frequency_cm-1": 210, "symmetry": "Eu (⊥ c)", "relative_intensity": 8, "raman_active": false, "kinetic_energy": "F 59%, In 24%, Cr 17%"}, {"frequency_cm-1": 237, "symmetry": "Ag", "relative_intensity": null, "raman_active": true, "kinetic_energy": "F 100%"}, {"frequency_cm-1": 248, "symmetry": "Au (∥ c)", "relative_intensity": 4, "raman_active": false, "kinetic_energy": "F 84%, Cr 15%"}, {"frequency_cm-1": 263, "symmetry": "Ag", "relative_intensity": null, "raman_active": true, "kinetic_energy": "F 100%"}, {"frequency_cm-1": 301, "symmetry": "Eg", "relative_intensity": null, "raman_active": true, "kinetic_energy": "F 100%"}, {"frequency_cm-1": 381, "symmetry": "Au (∥ c)", "relative_intensity": 0, "raman_active": false, "kinetic_energy": "F 41%, Cr 37%, In 22%"}, {"frequency_cm-1": 386, "symmetry": "Eu (⊥ c)", "relative_intensity": 15, "raman_active": false, "kinetic_energy": "F 46%, Cr 39%"}, {"frequency_cm-1": 475, "symmetry": "Eg", "relative_intensity": null, "raman_active": true, "kinetic_energy": "F 100%", "motion": "stretches Cr–F"}, {"frequency_cm-1": 534, "symmetry": "Au (∥ c)", "relative_intensity": 61, "raman_active": false, "kinetic_energy": "F 72%, Cr 27%", "motion": "stretches Cr–F"}, {"frequency_cm-1": 536, "symmetry": "Eu (⊥ c)", "relative_intensity": 100, "raman_active": false, "kinetic_energy": "F 75%, Cr 23%", "motion": "stretches Cr–F"}, {"frequency_cm-1": 621, "symmetry": "Ag", "relative_intensity": null, "raman_active": true, "kinetic_energy": "F 100%", "motion": "stretches Cr–F"}]}, "structure": {"cell": {"a": 5.101, "c": 13.919}, "sites": [["In", "3a", 0, 0, 0], ["Cr", "3b", 0, 0, 0.5], ["F", "18f", 0.0171, 0.3747, 0.2466]], "relaxed_in": "r²SCAN+U (U = 1 eV on Cr)", "starting_structure": "a calculated one, made by putting other elements into a structure from the Materials Project or the Crystallography Open Database and relaxing it with the learned potential PET-OMat"}, "ground_state": {"method": "r²SCAN+U", "program": "dft", "energy_above_hull_meV_per_atom": 0, "magnetic_order": "ferromagnetic", "kind_of_order_is_decided_in_this_method": false}, "notes_on_the_results": {"notes": ["The Born charges, as means over directions and each element's atoms, are 3.46 for In, 3.28 for Cr and −1.12 for F. A line's dipole needn't follow from the mean Born charges, since their principal values run from −2.07 to −0.61 for F.", "The remaining notes are on the crystal's structure and ground state.", "The magnetic order is undecided, since the lowest states are too close to rank with confidence.", "The gap depends on the order: in r²SCAN+U and on the same k-points, another state, with opposed spins and no net moment, has a gap that is 0.21 eV wider."]}, "run_times": {"this_property": ["r²SCAN+U finite-difference Γ-point phonons with their ground state (8 atoms, 98 k-points, spin-polarised): 45 s on 16 vCPUs (Intel Xeon).", "r²SCAN+U single point with Berry-phase polarisation, 9 runs (8 atoms, 5×5×5 k-mesh, spin-polarised): 12 to 34 s each on 4 vCPUs (Intel Xeon), summing to 4.5 min.", "HSE06 single point (8 atoms, 3×3×3 k-mesh, spin-polarised): 8 s on 16 vCPUs (Intel Xeon).", "HSE06 DFPT permittivity and Born charges with their ground state (8 atoms, 3×3×3 k-mesh, further k-points of its own for the field's response, spin-polarised): 55 s on 16 vCPUs (Intel Xeon).", "Together these used 47 vCPU-minutes."]}}